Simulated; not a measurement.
{"material": "amorphous Ti₀.₆Si₀.₄O₁.₄₅N₀.₃₆ on GaN", "family": "amorphous insulators on GaN and silicon carbide", "design": {"channel": "GaN", "host": "Ti", "guest": "Si", "share": 0.4, "nitrogen": 0.2}, "what": "one periodic stack of amorphous Ti₀.₆Si₀.₄O₁.₄₅N₀.₃₆ and GaN(0001), with two interfaces", "formula": "Ga120Ti24H18N136O65Si16", "method": "Quenched from the melt with the learned potential PET-MAD, and partly relaxed in r²SCAN with the channel's inner planes held. The barriers use this stack's line-up, HSE06 edges for the channel, and dielectric-dependent PBE0 edges for the vibrating glass. The channel is two mirrored halves, whose backs are capped with hydrogen and face each other across a gap.", "check_against_measurements": {"summary": "Barriers for holes were compared with 18 photoemission values from three groups, mostly of simple oxides on GaN. A change of insulator within one group's values was 0.63 eV off, against 1.03 eV for predicting no change, but among the metal oxides alone it was hardly better than predicting no change. Barriers for electrons failed the same check (1.6 eV off, no better than no change), and oxynitrides, the interface's own dipole and the other properties are unchecked.", "properties": {"barrier for holes": {"bar": "missed, with an error in a change of 0.63 eV, where 0.5 was allowed and predicting no change gives 1.03", "least_change_taken_as_resolved": "0.65 eV"}}, "failed": {"barrier for electrons": "an error in a change of 1.63 eV, against a bar of 0.50 and 1.60 for predicting no change"}}, "known_limit": "Against 12 measured cases on GaN and SiC, ten of this method's conduction edges were within about 0.8 eV, as often high as low. MgO's was about 3 eV too low, and that of an oxide of Al and Ti 1.5 eV too high. So a change in the barrier for electrons between insulators was no better than predicting none.", "caveats": ["By our own rule, a cell is partly crystallised if its cations' strongest Bragg peak is over half a perfect crystal's. Glassy ones have 0.15 to 0.4 of it, and some lie between.", "The hybrid's gaps of these glasses can miss those of real films by about 2 eV either way. Silica's is 9.9 eV against a measured 8.9 (Afanas'ev and Stesmans, 2000), and MgO's barriers on GaN are 2.3 eV for holes and 0.1 for electrons, against a measured 1.2 and 2.8 (Supardan and colleagues, 2019)."], "against_photoemission": "This very pair wasn't compared. In the check's TiO₂ on GaN, the insulator's conduction edge over the channel's valence edge is 0.53 eV above one group's measured value, and the barrier for holes is 0.34 eV above one group's measured value. Nitrogen moves the valence edge, and this design may miss by another amount.", "quench_ps": 13.8, "partly_crystallised": false, "strongest_bragg_peak_of_the_cations": 0.203, "barriers_ev": {"electrons": 1.438, "holes": 0.128}, "r2scan_gap_at_one_k_point_ev": 1.596, "largest_force_left_ev_angstrom": 0.11, "structure_from_learned_potential": {"lattice_angstrom": [[9.567, 5.524, 0.0], [-9.567, 5.524, 0.0], [0.0, 0.0, 46.244]], "sites_fractional": [["Ga", 0.9979, 0.4992, 0.6056], ["Ga", 0.1658, 0.8351, 0.6005], ["Ga", 0.9931, 0.0027, 0.605], ["Ga", 0.164, 0.3328, 0.6061], ["Ga", 0.327, 0.6645, 0.6092], ["Ga", 0.3322, 0.175, 0.6059], ["Ga", 0.4962, 0.4987, 0.6071], ["Ga", 0.6592, 0.8331, 0.6081], ["Ga", 0.4972, 0.9998, 0.6067], ["Ga", 0.6634, 0.3361, 0.6051], ["Ga", 0.8227, 0.666, 0.6048], ["Ga", 0.8274, 0.1648, 0.6073], ["N", 0.1616, 0.6673, 0.5919], ["N", 0.3316, 0.0052, 0.5939], ["N", 0.1617, 0.1656, 0.5923], ["N", 0.3306, 0.4992, 0.5932], ["N", 0.4909, 0.8298, 0.5932], ["N", 0.4993, 0.3367, 0.5914], ["N", 0.6589, 0.6672, 0.592], ["N", 0.8253, 0.998, 0.5923], ["N", 0.6628, 0.1684, 0.5927], ["N", 0.8332, 0.5044, 0.5924], ["N", 0.9965, 0.8331, 0.5934], ["N", 0.9958, 0.3304, 0.593], ["Ga", 0.1667, 0.6653, 0.5497], ["Ga", 0.3352, 0.0024, 0.5501], ["Ga", 0.1662, 0.167, 0.5502], ["Ga", 0.3335, 0.5003, 0.551], ["Ga", 0.4988, 0.832, 0.5511], ["Ga", 0.5005, 0.3348, 0.5499], ["Ga", 0.6646, 0.6668, 0.5503], ["Ga", 0.8312, 0.9994, 0.5505], ["Ga", 0.6667, 0.167, 0.5506], ["Ga", 0.8336, 0.5005, 0.5502], ["Ga", 0.9985, 0.8331, 0.5498], ["Ga", 0.9993, 0.3321, 0.5506], ["N", 0.0, 0.5, 0.5367], ["N", 0.1667, 0.8333, 0.5367], ["N", 0.0, 0.0, 0.5367], ["N", 0.1667, 0.3333, 0.5367], ["N", 0.3333, 0.6667, 0.5367], ["N", 0.3333, 0.1667, 0.5367], ["N", 0.5, 0.5, 0.5367], ["N", 0.6667, 0.8333, 0.5367], ["N", 0.5, 0.0, 0.5367], ["N", 0.6667, 0.3333, 0.5367], ["N", 0.8333, 0.6667, 0.5367], ["N", 0.8333, 0.1667, 0.5367], ["Ga", 0.0, 0.5, 0.4944], ["Ga", 0.1667, 0.8333, 0.4944], ["Ga", 0.0, 0.0, 0.4944], ["Ga", 0.1667, 0.3333, 0.4944], ["Ga", 0.3333, 0.6667, 0.4944], ["Ga", 0.3333, 0.1667, 0.4944], ["Ga", 0.5, 0.5, 0.4944], ["Ga", 0.6667, 0.8333, 0.4944], ["Ga", 0.5, 0.0, 0.4944], ["Ga", 0.6667, 0.3333, 0.4944], ["Ga", 0.8333, 0.6667, 0.4944], ["Ga", 0.8333, 0.1667, 0.4944], ["N", 0.1667, 0.6667, 0.4806], ["N", 0.3333, 1.0, 0.4806], ["N", 0.1667, 0.1667, 0.4806], ["N", 0.3333, 0.5, 0.4806], ["N", 0.5, 0.8333, 0.4806], ["N", 0.5, 0.3333, 0.4806], ["N", 0.6667, 0.6667, 0.4806], ["N", 0.8333, 1.0, 0.4806], ["N", 0.6667, 0.1667, 0.4806], ["N", 0.8333, 0.5, 0.4806], ["N", 0.0, 0.8333, 0.4806], ["N", 1.0, 0.3333, 0.4806], ["Ga", 0.1667, 0.6667, 0.4382], ["Ga", 0.3333, 1.0, 0.4382], ["Ga", 0.1667, 0.1667, 0.4382], ["Ga", 0.3333, 0.5, 0.4382], ["Ga", 0.5, 0.8333, 0.4382], ["Ga", 0.5, 0.3333, 0.4382], ["Ga", 0.6667, 0.6667, 0.4382], ["Ga", 0.8333, 1.0, 0.4382], ["Ga", 0.6667, 0.1667, 0.4382], ["Ga", 0.8333, 0.5, 0.4382], ["Ga", 0.0, 0.8333, 0.4382], ["Ga", 1.0, 0.3333, 0.4382], ["N", 0.0, 0.5, 0.4244], ["N", 0.1667, 0.8333, 0.4244], ["N", 0.0, 0.0, 0.4244], ["N", 0.1667, 0.3333, 0.4244], ["N", 0.3333, 0.6667, 0.4244], ["N", 0.3333, 0.1667, 0.4244], ["N", 0.5, 0.5, 0.4244], ["N", 0.6667, 0.8333, 0.4244], ["N", 0.5, 0.0, 0.4244], ["N", 0.6667, 0.3333, 0.4244], ["N", 0.8333, 0.6667, 0.4244], ["N", 0.8333, 0.1667, 0.4244], ["Ga", 0.0, 0.5, 0.3821], ["Ga", 0.1667, 0.8333, 0.3821], ["Ga", 0.0, 0.0, 0.3821], ["Ga", 0.1667, 0.3333, 0.3821], ["Ga", 0.3333, 0.6667, 0.3821], ["Ga", 0.3333, 0.1667, 0.3821], ["Ga", 0.5, 0.5, 0.3821], ["Ga", 0.6667, 0.8333, 0.3821], ["Ga", 0.5, 0.0, 0.3821], ["Ga", 0.6667, 0.3333, 0.3821], ["Ga", 0.8333, 0.6667, 0.3821], ["Ga", 0.8333, 0.1667, 0.3821], ["N", 0.1667, 0.6667, 0.3682], ["N", 0.3333, 1.0, 0.3682], ["N", 0.1667, 0.1667, 0.3682], ["N", 0.3333, 0.5, 0.3682], ["N", 0.5, 0.8333, 0.3682], ["N", 0.5, 0.3333, 0.3682], ["N", 0.6667, 0.6667, 0.3682], ["N", 0.8333, 1.0, 0.3682], ["N", 0.6667, 0.1667, 0.3682], ["N", 0.8333, 0.5, 0.3682], ["N", 0.0, 0.8333, 0.3682], ["N", 1.0, 0.3333, 0.3682], ["H", 0.3333, 1.0, 0.3462], ["H", 0.1667, 0.1667, 0.3462], ["H", 0.3333, 0.5, 0.3462], ["H", 0.5, 0.8333, 0.3462], ["H", 0.6667, 0.6667, 0.3462], ["H", 0.6667, 0.1667, 0.3462], ["H", 0.8333, 0.5, 0.3462], ["H", 0.0, 0.8333, 0.3462], ["H", 1.0, 0.3333, 0.3462], ["Ga", 0.0066, 0.5018, 0.0018], ["Ga", 0.1646, 0.8294, 0.9988], ["Ga", 0.003, 0.0038, 0.9992], ["Ga", 0.1699, 0.3346, 0.0017], ["Ga", 0.3365, 0.6668, 0.0012], ["Ga", 0.3368, 0.168, 0.0073], ["Ga", 0.5031, 0.499, 0.0001], ["Ga", 0.6681, 0.8331, 0.0026], ["Ga", 0.5008, 0.0, 0.0023], ["Ga", 0.6783, 0.3299, 0.9977], ["Ga", 0.8353, 0.6636, 0.9928], ["Ga", 0.8313, 0.1591, 0.002], ["N", 0.1723, 0.6689, 0.0147], ["N", 0.3297, 0.9972, 0.0141], ["N", 0.1706, 0.1682, 0.0151], ["N", 0.3382, 0.5016, 0.0151], ["N", 0.4997, 0.8323, 0.0157], ["N", 0.5089, 0.3326, 0.0129], ["N", 0.673, 0.6649, 0.0119], ["N", 0.8367, 0.997, 0.0154], ["N", 0.6676, 0.1637, 0.0151], ["N", 0.8384, 0.505, 0.0127], ["N", 0.9966, 0.832, 0.0111], ["N", 0.9999, 0.3302, 0.0144], ["Ga", 0.1678, 0.6672, 0.0565], ["Ga", 0.3322, 0.9976, 0.057], ["Ga", 0.1654, 0.1665, 0.0573], ["Ga", 0.3344, 0.5009, 0.0566], ["Ga", 0.4997, 0.8327, 0.057], ["Ga", 0.5034, 0.3351, 0.0564], ["Ga", 0.6692, 0.6665, 0.0551], ["Ga", 0.8341, 0.9998, 0.0568], ["Ga", 0.6671, 0.1671, 0.0566], ["Ga", 0.8341, 0.5021, 0.0551], ["Ga", 0.998, 0.832, 0.0544], ["Ga", 0.9998, 0.3332, 0.0565], ["N", 0.0, 0.5, 0.07], ["N", 0.1667, 0.8333, 0.07], ["N", 0.0, 0.0, 0.07], ["N", 0.1667, 0.3333, 0.07], ["N", 0.3333, 0.6667, 0.07], ["N", 0.3333, 0.1667, 0.07], ["N", 0.5, 0.5, 0.07], ["N", 0.6667, 0.8333, 0.07], ["N", 0.5, 0.0, 0.07], ["N", 0.6667, 0.3333, 0.07], ["N", 0.8333, 0.6667, 0.07], ["N", 0.8333, 0.1667, 0.07], ["Ga", 0.0, 0.5, 0.1123], ["Ga", 0.1667, 0.8333, 0.1123], ["Ga", 0.0, 0.0, 0.1123], ["Ga", 0.1667, 0.3333, 0.1123], ["Ga", 0.3333, 0.6667, 0.1123], ["Ga", 0.3333, 0.1667, 0.1123], ["Ga", 0.5, 0.5, 0.1123], ["Ga", 0.6667, 0.8333, 0.1123], ["Ga", 0.5, 0.0, 0.1123], ["Ga", 0.6667, 0.3333, 0.1123], ["Ga", 0.8333, 0.6667, 0.1123], ["Ga", 0.8333, 0.1667, 0.1123], ["N", 0.1667, 0.6667, 0.1262], ["N", 0.3333, 1.0, 0.1262], ["N", 0.1667, 0.1667, 0.1262], ["N", 0.3333, 0.5, 0.1262], ["N", 0.5, 0.8333, 0.1262], ["N", 0.5, 0.3333, 0.1262], ["N", 0.6667, 0.6667, 0.1262], ["N", 0.8333, 1.0, 0.1262], ["N", 0.6667, 0.1667, 0.1262], ["N", 0.8333, 0.5, 0.1262], ["N", 0.0, 0.8333, 0.1262], ["N", 1.0, 0.3333, 0.1262], ["Ga", 0.1667, 0.6667, 0.1685], ["Ga", 0.3333, 1.0, 0.1685], ["Ga", 0.1667, 0.1667, 0.1685], ["Ga", 0.3333, 0.5, 0.1685], ["Ga", 0.5, 0.8333, 0.1685], ["Ga", 0.5, 0.3333, 0.1685], ["Ga", 0.6667, 0.6667, 0.1685], ["Ga", 0.8333, 1.0, 0.1685], ["Ga", 0.6667, 0.1667, 0.1685], ["Ga", 0.8333, 0.5, 0.1685], ["Ga", 0.0, 0.8333, 0.1685], ["Ga", 1.0, 0.3333, 0.1685], ["N", 0.0, 0.5, 0.1823], ["N", 0.1667, 0.8333, 0.1823], ["N", 0.0, 0.0, 0.1823], ["N", 0.1667, 0.3333, 0.1823], ["N", 0.3333, 0.6667, 0.1823], ["N", 0.3333, 0.1667, 0.1823], ["N", 0.5, 0.5, 0.1823], ["N", 0.6667, 0.8333, 0.1823], ["N", 0.5, 0.0, 0.1823], ["N", 0.6667, 0.3333, 0.1823], ["N", 0.8333, 0.6667, 0.1823], ["N", 0.8333, 0.1667, 0.1823], ["Ga", 0.0, 0.5, 0.2246], ["Ga", 0.1667, 0.8333, 0.2246], ["Ga", 0.0, 0.0, 0.2246], ["Ga", 0.1667, 0.3333, 0.2246], ["Ga", 0.3333, 0.6667, 0.2246], ["Ga", 0.3333, 0.1667, 0.2246], ["Ga", 0.5, 0.5, 0.2246], ["Ga", 0.6667, 0.8333, 0.2246], ["Ga", 0.5, 0.0, 0.2246], ["Ga", 0.6667, 0.3333, 0.2246], ["Ga", 0.8333, 0.6667, 0.2246], ["Ga", 0.8333, 0.1667, 0.2246], ["N", 0.1667, 0.6667, 0.2385], ["N", 0.3333, 1.0, 0.2385], ["N", 0.1667, 0.1667, 0.2385], ["N", 0.3333, 0.5, 0.2385], ["N", 0.5, 0.8333, 0.2385], ["N", 0.5, 0.3333, 0.2385], ["N", 0.6667, 0.6667, 0.2385], ["N", 0.8333, 1.0, 0.2385], ["N", 0.6667, 0.1667, 0.2385], ["N", 0.8333, 0.5, 0.2385], ["N", 0.0, 0.8333, 0.2385], ["N", 1.0, 0.3333, 0.2385], ["H", 0.3333, 1.0, 0.2605], ["H", 0.1667, 0.1667, 0.2605], ["H", 0.3333, 0.5, 0.2605], ["H", 0.5, 0.8333, 0.2605], ["H", 0.6667, 0.6667, 0.2605], ["H", 0.6667, 0.1667, 0.2605], ["H", 0.8333, 0.5, 0.2605], ["H", 0.0, 0.8333, 0.2605], ["H", 1.0, 0.3333, 0.2605], ["Ti", 0.5671, 0.1626, 0.8285], ["Ti", 0.8595, 0.1216, 0.7719], ["Si", 0.556, 0.0327, 0.8878], ["O", 0.1752, 0.8063, 0.8402], ["O", 0.0307, 0.0662, 0.962], ["Si", 0.1832, 0.0128, 0.6952], ["Ti", 0.4831, 0.8723, 0.793], ["O", 0.8716, 0.7416, 0.8911], ["Si", 0.0989, 0.341, 0.7864], ["N", 0.5955, 0.9326, 0.9097], ["O", 0.6722, 0.6609, 0.6943], ["O", 0.5561, 0.1743, 0.7377], ["O", 0.341, 0.2238, 0.7613], ["N", 0.2671, 0.4193, 0.7973], ["Ti", 0.6736, 0.4766, 0.8219], ["O", 0.8598, 0.9761, 0.9196], ["O", 0.8685, 0.5947, 0.6867], ["N", 0.6407, 0.8194, 0.6498], ["O", 0.7444, 0.2961, 0.6952], ["O", 0.0818, 0.0097, 0.7526], ["O", 0.4725, 0.9787, 0.9633], ["Ti", 0.5103, 0.8584, 0.947], ["O", 0.7396, 0.8707, 0.8704], ["O", 0.9572, 0.8108, 0.7908], ["O", 0.9583, 0.4472, 0.6451], ["O", 0.1303, 0.7137, 0.7649], ["O", 0.6738, 0.3774, 0.6438], ["O", 0.6515, 0.8586, 0.9642], ["O", 0.1487, 0.7041, 0.9032], ["O", 0.7981, 0.6958, 0.6446], ["O", 0.761, 0.6607, 0.8376], ["Ti", 0.8125, 0.4269, 0.6679], ["Ti", 0.5512, 0.3123, 0.7634], ["O", 0.333, 0.7503, 0.7029], ["Ti", 0.2483, 0.9821, 0.8232], ["O", 0.2986, 0.4864, 0.6923], ["Ti", 0.3437, 0.4983, 0.9452], ["Ti", 0.4161, 0.9252, 0.7207], ["O", 0.2358, 0.1806, 0.6925], ["Si", 0.2579, 0.5848, 0.7129], ["O", 0.6417, 0.0645, 0.8564], ["Ti", 0.3831, 0.6014, 0.8263], ["O", 0.2982, 0.6374, 0.8557], ["O", 0.352, 0.2498, 0.6422], ["O", 0.6927, 0.0364, 0.7994], ["Si", 0.6902, 0.1833, 0.7212], ["N", 0.8337, 0.2366, 0.7426], ["Si", 0.2045, 0.6204, 0.7705], ["N", 0.2417, 0.611, 0.645], ["N", 0.5121, 0.4053, 0.7959], ["O", 0.8727, 0.9696, 0.8279], ["Si", 0.3359, 0.3135, 0.7933], ["O", 0.8282, 0.9471, 0.7624], ["O", 0.3063, 0.6863, 0.7983], ["Si", 0.761, 0.4502, 0.9357], ["Si", 0.9324, 0.8846, 0.7628], ["Si", 0.5786, 0.3229, 0.8857], ["N", 0.642, 0.345, 0.8509], ["Si", 0.2421, 0.0465, 0.7545], ["O", 0.3638, 0.6724, 0.9596], ["Ti", 0.2493, 0.7628, 0.8701], ["O", 0.1959, 0.3664, 0.9632], ["O", 0.839, 0.146, 0.9624], ["N", 0.66, 0.4647, 0.9091], ["O", 0.432, 0.9662, 0.8171], ["O", 0.4868, 0.4886, 0.9607], ["Si", 0.646, 0.6743, 0.6599], ["Ti", 0.0639, 0.1247, 0.8335], ["Ti", 0.1288, 0.4687, 0.665], ["O", 0.2173, 0.1662, 0.8098], ["O", 0.8661, 0.7363, 0.7439], ["Ti", 0.645, 0.9874, 0.6636], ["O", 0.0076, 0.9282, 0.6996], ["Ti", 0.0397, 0.6455, 0.9352], ["N", 0.5521, 0.775, 0.8201], ["O", 0.1585, 0.3243, 0.6473], ["O", 0.5036, 0.9899, 0.6462], ["Ti", 0.7635, 0.5936, 0.7176], ["O", 0.8792, 0.5098, 0.7415], ["N", 0.0562, 0.458, 0.7722], ["O", 0.3945, 0.1357, 0.8389], ["O", 0.0456, 0.5101, 0.9622], ["O", 0.3917, 0.9322, 0.8811], ["N", 0.7314, 0.3267, 0.9598], ["O", 0.6184, 0.4504, 0.7363], ["O", 0.4143, 0.2826, 0.8872], ["Ti", 0.3208, 0.3689, 0.8763], ["O", 0.619, 0.0283, 0.7041], ["Ti", 0.8768, 0.8193, 0.8546], ["O", 0.0469, 0.2196, 0.7615], ["Si", 0.9388, 0.1072, 0.9415], ["O", 0.5854, 0.1858, 0.8988], ["N", 0.2756, 0.9932, 0.7224], ["Ti", 0.9439, 0.6468, 0.7733], ["O", 0.1411, 0.2432, 0.8624], ["O", 0.3217, 0.4713, 0.9066], ["N", 0.9016, 0.4609, 0.9167], ["O", 0.9957, 0.2483, 0.9223], ["O", 0.7927, 0.1284, 0.6463], ["Si", 0.9635, 0.4185, 0.7386], ["Ti", 0.9733, 0.8507, 0.6645], ["O", 0.9754, 0.9842, 0.6443], ["Ti", 0.3077, 0.3337, 0.6689], ["N", 0.4586, 0.8905, 0.7548], ["Si", 0.7505, 0.6451, 0.9151], ["O", 0.6239, 0.2516, 0.7943], ["O", 0.6509, 0.7151, 0.9165], ["O", 0.3014, 0.599, 0.7466], ["O", 0.8313, 0.5255, 0.8], ["N", 0.076, 0.4855, 0.709], ["O", 0.4292, 0.4867, 0.8482], ["O", 0.2621, 0.9803, 0.7837], ["N", 0.8306, 0.6284, 0.9481], ["O", 0.5116, 0.5275, 0.648], ["Si", 0.7115, 0.8767, 0.9049], ["O", 0.1686, 0.9242, 0.6645], ["Ti", 0.9157, 0.3426, 0.942], ["Ti", 0.6942, 0.9418, 0.8338], ["O", 0.1297, 0.7874, 0.9607], ["O", 0.0743, 0.9651, 0.8463], ["O", 0.9813, 0.2273, 0.81]]}, "structure_after_r2scan": {"lattice_angstrom": [[9.567, 5.524, 0.0], [-9.567, 5.524, 0.0], [0.0, 0.0, 46.244]], "sites_fractional": [["Ga", 0.9982, 0.4981, 0.606], ["Ga", 0.1662, 0.8349, 0.6014], ["Ga", 0.9935, 0.0008, 0.6059], ["Ga", 0.1649, 0.3321, 0.6065], ["Ga", 0.3273, 0.6638, 0.6096], ["Ga", 0.3335, 0.175, 0.6064], ["Ga", 0.4974, 0.499, 0.6075], ["Ga", 0.6602, 0.8326, 0.6085], ["Ga", 0.4987, 0.9995, 0.6072], ["Ga", 0.6644, 0.3365, 0.6056], ["Ga", 0.8233, 0.6658, 0.605], ["Ga", 0.828, 0.1637, 0.6077], ["N", 0.1617, 0.667, 0.5921], ["N", 0.3325, 0.0047, 0.5941], ["N", 0.1622, 0.1647, 0.5926], ["N", 0.3313, 0.4985, 0.5933], ["N", 0.4923, 0.8299, 0.5933], ["N", 0.5004, 0.337, 0.5916], ["N", 0.6597, 0.6672, 0.592], ["N", 0.8267, 0.9977, 0.5926], ["N", 0.6638, 0.1685, 0.593], ["N", 0.8342, 0.5042, 0.5925], ["N", 0.9971, 0.8325, 0.5931], ["N", 0.9966, 0.3298, 0.5931], ["Ga", 0.1666, 0.6654, 0.5501], ["Ga", 0.3352, 0.0023, 0.5505], ["Ga", 0.1661, 0.1669, 0.5506], ["Ga", 0.3337, 0.5002, 0.5513], ["Ga", 0.499, 0.832, 0.5514], ["Ga", 0.5007, 0.335, 0.5502], ["Ga", 0.6646, 0.6668, 0.5505], ["Ga", 0.8314, 0.9994, 0.5508], ["Ga", 0.6668, 0.1671, 0.5509], ["Ga", 0.8337, 0.5006, 0.5505], ["Ga", 0.9986, 0.8331, 0.5501], ["Ga", 0.9994, 0.3319, 0.5509], ["N", 0.0, 0.5, 0.5367], ["N", 0.1667, 0.8333, 0.5367], ["N", 0.0, 0.0, 0.5367], ["N", 0.1667, 0.3333, 0.5367], ["N", 0.3333, 0.6667, 0.5367], ["N", 0.3333, 0.1667, 0.5367], ["N", 0.5, 0.5, 0.5367], ["N", 0.6667, 0.8333, 0.5367], ["N", 0.5, 0.0, 0.5367], ["N", 0.6667, 0.3333, 0.5367], ["N", 0.8333, 0.6667, 0.5367], ["N", 0.8333, 0.1667, 0.5367], ["Ga", 0.0, 0.5, 0.4944], ["Ga", 0.1667, 0.8333, 0.4944], ["Ga", 0.0, 0.0, 0.4944], ["Ga", 0.1667, 0.3333, 0.4944], ["Ga", 0.3333, 0.6667, 0.4944], ["Ga", 0.3333, 0.1667, 0.4944], ["Ga", 0.5, 0.5, 0.4944], ["Ga", 0.6667, 0.8333, 0.4944], ["Ga", 0.5, 0.0, 0.4944], ["Ga", 0.6667, 0.3333, 0.4944], ["Ga", 0.8333, 0.6667, 0.4944], ["Ga", 0.8333, 0.1667, 0.4944], ["N", 0.1667, 0.6667, 0.4806], ["N", 0.3333, 1.0, 0.4806], ["N", 0.1667, 0.1667, 0.4806], ["N", 0.3333, 0.5, 0.4806], ["N", 0.5, 0.8333, 0.4806], ["N", 0.5, 0.3333, 0.4806], ["N", 0.6667, 0.6667, 0.4806], ["N", 0.8333, 1.0, 0.4806], ["N", 0.6667, 0.1667, 0.4806], ["N", 0.8333, 0.5, 0.4806], ["N", 0.0, 0.8333, 0.4806], ["N", 1.0, 0.3333, 0.4806], ["Ga", 0.1667, 0.6667, 0.4382], ["Ga", 0.3333, 1.0, 0.4382], ["Ga", 0.1667, 0.1667, 0.4382], ["Ga", 0.3333, 0.5, 0.4382], ["Ga", 0.5, 0.8333, 0.4382], ["Ga", 0.5, 0.3333, 0.4382], ["Ga", 0.6667, 0.6667, 0.4382], ["Ga", 0.8333, 1.0, 0.4382], ["Ga", 0.6667, 0.1667, 0.4382], ["Ga", 0.8333, 0.5, 0.4382], ["Ga", 0.0, 0.8333, 0.4382], ["Ga", 1.0, 0.3333, 0.4382], ["N", 0.0, 0.5, 0.4244], ["N", 0.1667, 0.8333, 0.4244], ["N", 0.0, 0.0, 0.4244], ["N", 0.1667, 0.3333, 0.4244], ["N", 0.3333, 0.6667, 0.4244], ["N", 0.3333, 0.1667, 0.4244], ["N", 0.5, 0.5, 0.4244], ["N", 0.6667, 0.8333, 0.4244], ["N", 0.5, 0.0, 0.4244], ["N", 0.6667, 0.3333, 0.4244], ["N", 0.8333, 0.6667, 0.4244], ["N", 0.8333, 0.1667, 0.4244], ["Ga", 0.0, 0.5, 0.3821], ["Ga", 0.1667, 0.8333, 0.3821], ["Ga", 0.0, 0.0, 0.3821], ["Ga", 0.1667, 0.3333, 0.3821], ["Ga", 0.3333, 0.6667, 0.3821], ["Ga", 0.3333, 0.1667, 0.3821], ["Ga", 0.5, 0.5, 0.3821], ["Ga", 0.6667, 0.8333, 0.3821], ["Ga", 0.5, 0.0, 0.3821], ["Ga", 0.6667, 0.3333, 0.3821], ["Ga", 0.8333, 0.6667, 0.3821], ["Ga", 0.8333, 0.1667, 0.3821], ["N", 0.1667, 0.6667, 0.3682], ["N", 0.3333, 1.0, 0.3682], ["N", 0.1667, 0.1667, 0.3682], ["N", 0.3333, 0.5, 0.3682], ["N", 0.5, 0.8333, 0.3682], ["N", 0.5, 0.3333, 0.3682], ["N", 0.6667, 0.6667, 0.3682], ["N", 0.8333, 1.0, 0.3682], ["N", 0.6667, 0.1667, 0.3682], ["N", 0.8333, 0.5, 0.3682], ["N", 0.0, 0.8333, 0.3682], ["N", 1.0, 0.3333, 0.3682], ["H", 0.3333, 1.0, 0.3462], ["H", 0.1667, 0.1667, 0.3462], ["H", 0.3333, 0.5, 0.3462], ["H", 0.5, 0.8333, 0.3462], ["H", 0.6667, 0.6667, 0.3462], ["H", 0.6667, 0.1667, 0.3462], ["H", 0.8333, 0.5, 0.3462], ["H", 0.0, 0.8333, 0.3462], ["H", 1.0, 0.3333, 0.3462], ["Ga", 0.0073, 0.5024, 0.0013], ["Ga", 0.1645, 0.8296, 0.9985], ["Ga", 0.0036, 0.0044, 0.9993], ["Ga", 0.1711, 0.3353, 0.0014], ["Ga", 0.3373, 0.667, 0.0007], ["Ga", 0.337, 0.1682, 0.0066], ["Ga", 0.5043, 0.5, 1.0], ["Ga", 0.669, 0.8341, 0.0021], ["Ga", 0.501, 0.9999, 0.0018], ["Ga", 0.6789, 0.3302, 0.9974], ["Ga", 0.8358, 0.6638, 0.9925], ["Ga", 0.8324, 0.1604, 0.0016], ["N", 0.1731, 0.6692, 0.0144], ["N", 0.3303, 0.9975, 0.0139], ["N", 0.1712, 0.1688, 0.015], ["N", 0.3392, 0.5024, 0.015], ["N", 0.5004, 0.8327, 0.0155], ["N", 0.5091, 0.3329, 0.0128], ["N", 0.6738, 0.6662, 0.012], ["N", 0.8373, 0.9982, 0.0152], ["N", 0.668, 0.1636, 0.0148], ["N", 0.8396, 0.5055, 0.0126], ["N", 0.9972, 0.8325, 0.0113], ["N", 0.0011, 0.3313, 0.0142], ["Ga", 0.1678, 0.6671, 0.0562], ["Ga", 0.3322, 0.9976, 0.0566], ["Ga", 0.1655, 0.1667, 0.0571], ["Ga", 0.3344, 0.501, 0.0564], ["Ga", 0.4997, 0.8327, 0.0568], ["Ga", 0.5033, 0.3351, 0.0561], ["Ga", 0.6693, 0.6668, 0.0549], ["Ga", 0.834, 0.9999, 0.0566], ["Ga", 0.6671, 0.167, 0.0563], ["Ga", 0.8343, 0.5023, 0.0548], ["Ga", 0.9978, 0.8319, 0.0543], ["Ga", 0.9999, 0.3333, 0.0562], ["N", 0.0, 0.5, 0.07], ["N", 0.1667, 0.8333, 0.07], ["N", 0.0, 0.0, 0.07], ["N", 0.1667, 0.3333, 0.07], ["N", 0.3333, 0.6667, 0.07], ["N", 0.3333, 0.1667, 0.07], ["N", 0.5, 0.5, 0.07], ["N", 0.6667, 0.8333, 0.07], ["N", 0.5, 0.0, 0.07], ["N", 0.6667, 0.3333, 0.07], ["N", 0.8333, 0.6667, 0.07], ["N", 0.8333, 0.1667, 0.07], ["Ga", 0.0, 0.5, 0.1123], ["Ga", 0.1667, 0.8333, 0.1123], ["Ga", 0.0, 0.0, 0.1123], ["Ga", 0.1667, 0.3333, 0.1123], ["Ga", 0.3333, 0.6667, 0.1123], ["Ga", 0.3333, 0.1667, 0.1123], ["Ga", 0.5, 0.5, 0.1123], ["Ga", 0.6667, 0.8333, 0.1123], ["Ga", 0.5, 0.0, 0.1123], ["Ga", 0.6667, 0.3333, 0.1123], ["Ga", 0.8333, 0.6667, 0.1123], ["Ga", 0.8333, 0.1667, 0.1123], ["N", 0.1667, 0.6667, 0.1262], ["N", 0.3333, 1.0, 0.1262], ["N", 0.1667, 0.1667, 0.1262], ["N", 0.3333, 0.5, 0.1262], ["N", 0.5, 0.8333, 0.1262], ["N", 0.5, 0.3333, 0.1262], ["N", 0.6667, 0.6667, 0.1262], ["N", 0.8333, 1.0, 0.1262], ["N", 0.6667, 0.1667, 0.1262], ["N", 0.8333, 0.5, 0.1262], ["N", 0.0, 0.8333, 0.1262], ["N", 1.0, 0.3333, 0.1262], ["Ga", 0.1667, 0.6667, 0.1685], ["Ga", 0.3333, 1.0, 0.1685], ["Ga", 0.1667, 0.1667, 0.1685], ["Ga", 0.3333, 0.5, 0.1685], ["Ga", 0.5, 0.8333, 0.1685], ["Ga", 0.5, 0.3333, 0.1685], ["Ga", 0.6667, 0.6667, 0.1685], ["Ga", 0.8333, 1.0, 0.1685], ["Ga", 0.6667, 0.1667, 0.1685], ["Ga", 0.8333, 0.5, 0.1685], ["Ga", 0.0, 0.8333, 0.1685], ["Ga", 1.0, 0.3333, 0.1685], ["N", 0.0, 0.5, 0.1823], ["N", 0.1667, 0.8333, 0.1823], ["N", 0.0, 0.0, 0.1823], ["N", 0.1667, 0.3333, 0.1823], ["N", 0.3333, 0.6667, 0.1823], ["N", 0.3333, 0.1667, 0.1823], ["N", 0.5, 0.5, 0.1823], ["N", 0.6667, 0.8333, 0.1823], ["N", 0.5, 0.0, 0.1823], ["N", 0.6667, 0.3333, 0.1823], ["N", 0.8333, 0.6667, 0.1823], ["N", 0.8333, 0.1667, 0.1823], ["Ga", 0.0, 0.5, 0.2246], ["Ga", 0.1667, 0.8333, 0.2246], ["Ga", 0.0, 0.0, 0.2246], ["Ga", 0.1667, 0.3333, 0.2246], ["Ga", 0.3333, 0.6667, 0.2246], ["Ga", 0.3333, 0.1667, 0.2246], ["Ga", 0.5, 0.5, 0.2246], ["Ga", 0.6667, 0.8333, 0.2246], ["Ga", 0.5, 0.0, 0.2246], ["Ga", 0.6667, 0.3333, 0.2246], ["Ga", 0.8333, 0.6667, 0.2246], ["Ga", 0.8333, 0.1667, 0.2246], ["N", 0.1667, 0.6667, 0.2385], ["N", 0.3333, 1.0, 0.2385], ["N", 0.1667, 0.1667, 0.2385], ["N", 0.3333, 0.5, 0.2385], ["N", 0.5, 0.8333, 0.2385], ["N", 0.5, 0.3333, 0.2385], ["N", 0.6667, 0.6667, 0.2385], ["N", 0.8333, 1.0, 0.2385], ["N", 0.6667, 0.1667, 0.2385], ["N", 0.8333, 0.5, 0.2385], ["N", 0.0, 0.8333, 0.2385], ["N", 1.0, 0.3333, 0.2385], ["H", 0.3333, 1.0, 0.2605], ["H", 0.1667, 0.1667, 0.2605], ["H", 0.3333, 0.5, 0.2605], ["H", 0.5, 0.8333, 0.2605], ["H", 0.6667, 0.6667, 0.2605], ["H", 0.6667, 0.1667, 0.2605], ["H", 0.8333, 0.5, 0.2605], ["H", 0.0, 0.8333, 0.2605], ["H", 1.0, 0.3333, 0.2605], ["Ti", 0.5674, 0.1625, 0.8286], ["Ti", 0.8637, 0.1219, 0.7715], ["Si", 0.5575, 0.0331, 0.8875], ["O", 0.1747, 0.8023, 0.8407], ["O", 0.0304, 0.0649, 0.962], ["Si", 0.1854, 0.0115, 0.6961], ["Ti", 0.4878, 0.8745, 0.7929], ["O", 0.8743, 0.7424, 0.8911], ["Si", 0.1027, 0.3409, 0.7862], ["N", 0.5985, 0.934, 0.9094], ["O", 0.6777, 0.6624, 0.6943], ["O", 0.5591, 0.1768, 0.7379], ["O", 0.3456, 0.2244, 0.762], ["N", 0.2702, 0.4192, 0.7974], ["Ti", 0.6779, 0.4782, 0.8221], ["O", 0.8626, 0.9795, 0.9193], ["O", 0.8761, 0.6012, 0.6862], ["N", 0.6438, 0.82, 0.65], ["O", 0.7449, 0.3009, 0.6956], ["O", 0.0852, 0.0103, 0.7533], ["O", 0.4724, 0.9767, 0.9629], ["Ti", 0.5101, 0.8569, 0.9464], ["O", 0.7452, 0.8739, 0.8701], ["O", 0.9593, 0.8085, 0.7911], ["O", 0.9603, 0.4454, 0.6453], ["O", 0.1363, 0.7149, 0.7647], ["O", 0.6779, 0.3804, 0.644], ["O", 0.6522, 0.8592, 0.9638], ["O", 0.155, 0.7003, 0.9038], ["O", 0.7987, 0.6947, 0.6443], ["O", 0.7618, 0.6607, 0.8375], ["Ti", 0.8167, 0.4311, 0.6682], ["Ti", 0.5566, 0.3133, 0.764], ["O", 0.3385, 0.7494, 0.7028], ["Ti", 0.2495, 0.9804, 0.8238], ["O", 0.3027, 0.4854, 0.6922], ["Ti", 0.3478, 0.4975, 0.945], ["Ti", 0.4182, 0.9232, 0.7207], ["O", 0.235, 0.1788, 0.6926], ["Si", 0.263, 0.5844, 0.713], ["O", 0.6439, 0.0654, 0.8563], ["Ti", 0.3873, 0.6022, 0.8262], ["O", 0.3012, 0.6363, 0.8557], ["O", 0.3544, 0.2482, 0.6426], ["O", 0.6947, 0.0347, 0.7989], ["Si", 0.6925, 0.1863, 0.7214], ["N", 0.8373, 0.2389, 0.7423], ["Si", 0.21, 0.621, 0.7704], ["N", 0.2431, 0.6116, 0.6453], ["N", 0.5164, 0.4054, 0.7964], ["O", 0.8763, 0.9676, 0.8269], ["Si", 0.3398, 0.3143, 0.7939], ["O", 0.8306, 0.946, 0.7623], ["O", 0.3121, 0.6864, 0.7981], ["Si", 0.7607, 0.4518, 0.9358], ["Si", 0.9357, 0.8847, 0.7633], ["Si", 0.579, 0.3231, 0.8857], ["N", 0.6422, 0.3442, 0.8509], ["Si", 0.2458, 0.0474, 0.7553], ["O", 0.3644, 0.6704, 0.9595], ["Ti", 0.2518, 0.7603, 0.87], ["O", 0.2015, 0.3629, 0.9629], ["O", 0.8413, 0.148, 0.9621], ["N", 0.6624, 0.4663, 0.9088], ["O", 0.4345, 0.9655, 0.8172], ["O", 0.4937, 0.4931, 0.9607], ["Si", 0.6489, 0.6744, 0.6602], ["Ti", 0.0667, 0.1252, 0.8335], ["Ti", 0.1307, 0.4687, 0.6651], ["O", 0.2214, 0.1673, 0.8104], ["O", 0.872, 0.7381, 0.7439], ["Ti", 0.6474, 0.9867, 0.6642], ["O", 0.0101, 0.9279, 0.7004], ["Ti", 0.0428, 0.6476, 0.935], ["N", 0.5566, 0.7757, 0.8205], ["O", 0.1607, 0.3247, 0.6474], ["O", 0.5068, 0.989, 0.6464], ["Ti", 0.7694, 0.5949, 0.7182], ["O", 0.886, 0.5133, 0.7411], ["N", 0.0607, 0.4589, 0.7721], ["O", 0.3944, 0.1328, 0.8399], ["O", 0.0477, 0.5095, 0.9618], ["O", 0.3932, 0.9306, 0.8809], ["N", 0.7331, 0.3282, 0.9596], ["O", 0.6244, 0.4533, 0.7366], ["O", 0.4148, 0.283, 0.8874], ["Ti", 0.3217, 0.3691, 0.8762], ["O", 0.6219, 0.0313, 0.7043], ["Ti", 0.8799, 0.8199, 0.8544], ["O", 0.0498, 0.22, 0.761], ["Si", 0.9413, 0.1089, 0.9414], ["O", 0.5856, 0.1855, 0.8988], ["N", 0.2794, 0.9946, 0.7231], ["Ti", 0.9499, 0.6466, 0.7736], ["O", 0.1416, 0.2436, 0.8626], ["O", 0.3271, 0.4755, 0.9065], ["N", 0.9026, 0.4639, 0.9167], ["O", 0.0006, 0.2513, 0.9225], ["O", 0.7938, 0.1272, 0.6466], ["Si", 0.9684, 0.4198, 0.7385], ["Ti", 0.9736, 0.8441, 0.666], ["O", 0.9773, 0.9778, 0.6449], ["Ti", 0.3092, 0.3317, 0.6695], ["N", 0.4589, 0.8906, 0.7547], ["Si", 0.7524, 0.6466, 0.9148], ["O", 0.6268, 0.2492, 0.7943], ["O", 0.6536, 0.7177, 0.9163], ["O", 0.306, 0.5977, 0.7466], ["O", 0.832, 0.5222, 0.7993], ["N", 0.0816, 0.4865, 0.709], ["O", 0.4301, 0.4847, 0.8481], ["O", 0.2634, 0.9795, 0.7844], ["N", 0.831, 0.6293, 0.9481], ["O", 0.5141, 0.5287, 0.6479], ["Si", 0.715, 0.8786, 0.9044], ["O", 0.169, 0.919, 0.6658], ["Ti", 0.9172, 0.344, 0.941], ["Ti", 0.6996, 0.9442, 0.8334], ["O", 0.1329, 0.7896, 0.9605], ["O", 0.077, 0.9655, 0.8466], ["O", 0.9844, 0.2253, 0.8095]]}, "definitions": "The barrier for holes is the channel's valence edge less the insulator's, and that for electrons is the insulator's conduction edge less the channel's. By our own rule, the glass's valence edge passes over one filled level for every 20 anions, which in oxides usually puts it 0.2 to 0.7 eV under the highest, and with nitrogen can put it further. Its conduction edge passes over up to as many empty levels that are spread over fewer than ten atoms.", "run_times": ["r²SCAN and HSE06 on the channel's crystal (4 atoms): 11 s on 16 vCPUs (Intel Xeon).", "melt, quench and vibrations of the glass with PET-MAD, 6 runs (113 atoms): 1,363 to 2,914 s each on 4 vCPUs (AMD EPYC, Intel Xeon).", "r²SCAN relaxation of the glass in the DFT code, 6 runs (113 atoms): 298 to 844 s each on 16 vCPUs (Intel Xeon).", "levels of the glass in the DFT code, once with HSE06 and twice with dielectric-dependent PBE0, 6 runs (113 atoms): 553 to 2,884 s each on 16 vCPUs (AMD EPYC, Intel Xeon).", "melt and quench of the insulator on the channel with PET-MAD, 10 runs (289 atoms): 1,116 to 4,372 s each on 16 vCPUs (AMD EPYC).", "r²SCAN relaxation of the stack in the DFT code, 10 runs (379 atoms): 285 to 872 s each on 16 vCPUs (AMD EPYC, Intel Xeon)."]}